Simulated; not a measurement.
{"formula": "Mo2CoB2", "space_group": "Immm", "property": "Raman spectrum", "method": {"name": "harmonic modes at Γ, from force constants by perturbation theory in r²SCAN", "program": "The DFT code, with our own scripts for the modes and their symmetries", "known_error": "In our tests on 8 metals, half of 23 measured Raman lines were met within 2.1%, but three were 13 to 15% off."}, "notes": ["Only a few kinds of bond are examined in naming a mode's motion, so it may also stretch others.", "The lines' areas aren't calculated.", "The k-points can move a metal's low modes far: in our tests a denser mesh raised one by half in one metal, and made a large imaginary one real in another."], "caution": "Some of these results are doubtful; see the notes after them.", "values": {"lines_allowed_by_symmetry": 6, "strongest_line_cm-1": null, "strongest_line_percent_of_area": null, "strongest_line_efficiency_1e-9_per_cm_per_sr": null, "total_efficiency_1e-9_per_cm_per_sr": null, "lines": [{"frequency_cm-1": 220, "symmetry": "B2g", "kinetic_energy_and_motion": "Mo 100%"}, {"frequency_cm-1": 222, "symmetry": "B3g", "kinetic_energy_and_motion": "Mo 97%"}, {"frequency_cm-1": 269, "symmetry": "Ag", "kinetic_energy_and_motion": "Mo 99%"}, {"frequency_cm-1": 500, "symmetry": "B3g", "kinetic_energy_and_motion": "B 97%"}, {"frequency_cm-1": 631, "symmetry": "Ag", "kinetic_energy_and_motion": "B 99%; stretches B–B"}, {"frequency_cm-1": 634, "symmetry": "B1g", "kinetic_energy_and_motion": "B 100%"}], "optical_modes_by_where_symmetry_allows_them": {"Raman": "2Ag + B1g + B2g + 2B3g", "infrared": "2B1u + 2B2u + 2B3u"}}, "structure": {"cell": {"a": 3.154, "b": 4.538, "c": 7.08}, "sites": [["Mo", "4i", 0, 0, 0.2993], ["Co", "2b", 0, 0.5, 0.5], ["B", "4g", 0, 0.2943, 0]], "relaxed_in": "r²SCAN", "starting_structure": "a calculated one from the Materials Project"}, "ground_state": {"method": "r²SCAN", "program": "dft", "energy_above_hull_meV_per_atom": 0, "magnetic_order": "none"}, "notes_on_the_results": {"notes": ["In r²SCAN the crystal has no gap, so any laser would be in resonance.", "A separate calculation of its harmonic spectrum, by frozen waves, found no imaginary mode at its own wavevectors."]}, "run_times": {"this_property": ["r²SCAN DFPT Γ-point phonons with their ground state (5 atoms, 1,728 k-points): 3.1 min on 16 vCPUs (AMD EPYC)."]}}